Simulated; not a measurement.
{"formula": "MnPd6Zn", "space_group": "P4/mmm", "property": "electric field gradients and quadrupole couplings", "method": {"name": "r²SCAN", "program": "dft", "known_error": "In our tests on 74 crystals, none a known magnet or with a U, 83 quadrupole couplings lay typically 10% from the measured ones, but small ones can be far off, and in four salts with nearly degenerate d orbitals Fe's Mössbauer splittings were mostly 1.6 to 3 times too large."}, "notes": ["The gradients are those of the magnetic state, whose order, uneven filling of the orbitals or slight distortion can give a site a gradient or an asymmetry that the structure's symmetry forbids.", "The remaining notes are on the crystal's structure and ground state.", "r²SCAN can give a metal moments that are too large, or that the real one lacks, and can choose the wrong order."], "caution": "Some of these results are doubtful; see the notes after them.", "values": {"sites": null}, "structure": {"cell": {"a": 3.891, "c": 7.749}, "sites": [["Mn", "1a", 0, 0, 0], ["Pd", "1c", 0.5, 0.5, 0], ["Pd", "1d", 0.5, 0.5, 0.5], ["Pd", "4i", 0, 0.5, 0.2516], ["Zn", "1b", 0, 0, 0.5]], "relaxed_in": "r²SCAN", "starting_structure": "a calculated one from the Alexandria database"}, "ground_state": {"method": "r²SCAN", "program": "dft", "energy_above_hull_meV_per_atom": 24, "magnetic_order": "antiferromagnetic"}, "notes_on_the_results": {"notes": ["The gradients are for atoms at rest. Vzz is the tensor's principal value of largest size, in 10²¹ V/m², and η its asymmetry. C_Q is the size of eQVzz/h, for ⁵⁵Mn, which has spin 5/2 and Q = +330 mb (Stone, IAEA, INDC(NDS)-0833, 2021). A site's number counts its element's sites in the structure's order. None is given as a value, since a gradient at Mn didn't settle.", "The gradient at Mn didn't settle, since its Vzz of about −0.17 changes by 0.05 on a coarser mesh of k-points.", "Vzz at other sites: Pd1 −2.12, Pd2 −1.66, Pd3 −1.86, Zn −0.04.", "At another element's site that isn't called unsure, a coarser mesh of k-points may change the gradient by up to a quarter, or by 0.04 × 10²¹ V/m² where it is small."]}, "run_times": {"this_property": ["r²SCAN single point with electric field gradients, 2 runs (16 atoms, spin-polarised): 28 s (392 k-points) and 39 s (768 k-points) on 16 vCPUs (AMD EPYC)."]}}